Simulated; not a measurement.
{"formula": "Hf3Ti", "space_group": "Imm2", "property": "optical response and colour of a metal", "method": {"name": "r²SCAN", "program": "dft", "known_error": "In our tests on 21 metals, its reflectance near 633 nm missed the measured one by 4 percentage points in the median, but by 19 to 28 in copper, TiN and AuAl₂, and in an earlier test by 38 in VN."}, "notes": ["The spectrum is that of independent particles, without local fields or spin–orbit coupling. The free electrons' damping isn't calculated, but taken as 0.1 eV. The transitions between bands are smeared by 0.1 eV, and their lifetimes, which would smooth peaks and dips, are left out.", "A reflectance is a flat surface's at normal incidence, and the colour is that of its mirror reflection in daylight. They and ε are means over polarisations. The film is free-standing and has that mean ε, and the sunlight is AM1.5G. The sphere is far smaller than the wavelength, and a value for a range is a mean over photon energy.", "The lowest plasmon is taken as the first energy at which ε₁ rises through zero with an ε₂ under 2, or under 5 if that zero is sharp. The strongest peak of energy loss can lie far higher. Over 8 eV ε₁ often grazes zero, so the plasmon can be many eV wide, and another zero could have counted. Its energy hasn't been tested against measurement."], "structure": {"cell": {"a": 3.15, "b": 9.89, "c": 5.432}, "sites": [["Hf", "2a", 0, 0, 0], ["Hf", "4d", 0, 0.2456, 0.3427], ["Ti", "2b", 0, 0.5, 0.0124]], "relaxed_in": "r²SCAN", "starting_structure": "a calculated one from the Alexandria database"}, "values": {"unscreened_plasma_energy_of_free_electrons_eV": 3.94, "polarisation_of_plasmon_and_onset": "none, as they are those of the mean ε", "lowest_plasmon_eV": 17.42, "interband_onset_eV": null, "reflectance_percent": {"450 nm": 55, "550 nm": 61, "633 nm": 58, "650 nm": 57}, "permittivity_at_633_nm": {"ε1": 2.2, "ε2": 29}, "interband_ε2": {"0.5 eV": 18, "0.75 eV": 42, "1 eV": 39, "1.25 eV": 30, "1.5 eV": 28, "2 eV": 28, "3 eV": 17, "5 eV": 8.3}, "colour_CIELAB": {"L*": 82, "a*": -3, "b*": 4, "C*": 5}, "sunlight_absorbed_by_an_opaque_piece_percent": 42, "daylight_through_a_10_nm_film_percent": 17, "width_of_hyperbolic_range_eV": 0.0, "absorption_of_a_small_sphere_in_water_um2_per_um3": {"400 to 700 nm": 12, "700 to 1350 nm": 4.2}, "mean_interband_ε2_from_800_to_2500_nm": 34}, "ground_state": {"method": "r²SCAN", "program": "dft", "energy_above_hull_meV_per_atom": 42, "magnetic_order": "none"}, "notes_on_the_results": {"notes": ["The free electrons' plasma energy is 3.94 eV (4.0 along a, 3.9 along b and 3.9 along c). The mean ε₁ first rises through zero at 0.55 eV, but with an ε₂ of 31 that is too damped to count as a plasmon. The lowest zero that is sharp, or has little loss, is the plasmon at 17.42 eV.", "Up to 8 eV, the mean ε₂ of the transitions between bands has a local peak of 45 at 0.9 eV. It is already over 1 at 0.3 eV, the lowest energy that is looked at, so no onset is given. A clear window, in which it stays under 1 just above the plasmon, is looked for only where the plasmon lies under 5 eV.", "At 633 nm, by axis, ε is 7.3 + 23i along a, −7.7 + 38i along b and 6.8 + 25i along c. Depending on the polarisation, it reflects 52% along a, 67% along b and 54% along c, a contrast of 15 points.", "The absorption of a small sphere of it in water has no strong, clear peak between 0.5 and 5 eV, but rises to 62 μm² per μm³ by 5 eV. The sphere's plasmon needs ε₁ near −3.5 and a small ε₂.", "From 0.85 eV to 1.38 eV, ε₁ is negative for one polarisation and positive for another, and that is the widest of several such stretches. But to count as hyperbolic it has to be larger in size than ε₂ in both, and no such range is 0.05 eV wide. Within that stretch it comes nearest at 1.08 eV, where ε is 14 + 32i along a, −17 + 46i along b and 11 + 31i along c.", "The remaining notes are on the crystal's structure and ground state.", "Another structure of this formula, one from OQMD in space group P6_3/mmc, lies 9 meV per atom below the crystal."]}, "run_times": {"this_property": ["r²SCAN single point with independent-particle optics (4 atoms, 768 k-points, 384-point k-mesh for the optics, 92 bands, k·p interpolation between the k-points): 71 s on 4 vCPUs (Intel Xeon)."]}}